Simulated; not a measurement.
{"conductor": "CoSi (B20)", "space_group": "P2_13 (198)", "shape": "a free-standing wire along [100]", "atoms_in_the_bare_cut's_repeat": "Co24Si24", "nominal_diameter_nm_at_r²SCAN's_lattice": 1.21, "series": ["The wires of CoSi (B20) along [100]", "Conductors' bare wires of about 1.25 nm in diameter"], "about": "The ballistic conductance counts the channels that are open along the current, with the atoms at rest. It's the most that this perfect periodic structure could pass, with ideal contacts, and isn't a resistivity: a real line conducts far less once it's longer than a mean free path, and roughness can scatter its surface's states most.", "method": "Plane-wave PAW DFT in VASP, in r²SCAN, PBEsol and RPBE, at 450 eV, with the datasets Si and Co, about 11 Å of vacuum and no dipole correction. The structure is r²SCAN's, and in PBEsol and RPBE it's scaled evenly to that method's own bulk volume, without being relaxed again. The self-consistent run, which gives the work function, has a Gaussian smearing of 0.06 eV, and k-points that span 60 Å or more. In its fixed potential we took the bands and their slopes at 54 k-points in r²SCAN, on a mesh that is 3 times as fine near the Fermi level. Our own script then continued each level linearly across its cell of that mesh, found the chemical potential at 300 K, and averaged the number of open channels over the electrons' energies. The bulk's values are calculated likewise, along the same direction. The nominal diameter and cross-section are those of a cylinder that holds the conductor's atoms at the bulk's mean volume for an atom. The excess energy is at 0 K, over as much of the bulk crystal as its atoms make. 1 fΩ m² is 10⁻¹⁵ Ω m², and one quantum is 77.5 µS.", "structure_found_by": "Of the round cuts of about this diameter through the crystal, we took the one that breaks the fewest bonds for its girth and keeps near the formula, by a count of bonds and not by DFT. It keeps r²SCAN's bulk lattice along its axis, in the shortest repeat. PBEsol relaxed all its atoms, both as cut and from a shaken start with no symmetry. The shaken one ended no lower, to within 13 meV, so r²SCAN then relaxed the other. Longer repeats and other packings weren't searched, so it needn't be the lowest form, and a real wire might reconstruct or break up. r²SCAN's relaxation has 0.1 eV of smearing, and k-points that span 40 Å or more. With those it also tried a start with parallel moments and one with mixed signs. The cell is 0.789 eV lower with moments, so it was relaxed again with them, and the other methods start from those. Each method's final run also started from larger moments, whose state is taken, with no further relaxation, if it's over 3 meV lower. Another magnetic order may be lower still.", "tests": "Our sums gave free electrons' exact conductance within 1% in one, two and three dimensions, but they can miscount at a node or a small gap, usually upwards, unless the mesh there is very fine. Several metals' bulk conductances are within about 1% of those that a second code, our DFT code, gave by another method, and CoSi's and CuAl2's within 3%. A finer mesh moved most tested bulks' by at most about 1%. In six wires, of Cu, Ru, Mo, NiAl, CoSi and NbAs, a cutoff of 600 eV, 5 Å more vacuum or denser k-points in the self-consistent run moved r²SCAN's conductance by at most 1.3%, its excess energy by 0.2% and its work function by 0.09 eV (2%). Two other settings matter more. ", "lab_check": "The conductance hasn't been checked against measurements. The work functions missed our check, on 24 clean faces of ten elements, in films of 1.5 nm or more, against Derry, Kern and Worth's recommended values (as arXiv:1902.07811 quotes them). On average r²SCAN's were 0.28 eV (5.9%) off, PBEsol's 0.20 eV (4.2%) and RPBE's 0.41 eV (8.7%), mostly too low, where our mark was 5%. Their changes between faces were 38 to 43% off, against a mark of 35%, though about 89% had the right sign.", "doubts": ["Some of these results are doubtful; see the notes after them."], "results": {"r²SCAN": {"ballistic_conductance_along": {"[100]": {"in_quanta_of_2e2_over_h": 1.63, "per_area_of_the_cross_section_per_fOhm_m2": 0.11, "the_bulk's_per_fOhm_m2": 0.0657, "over_the_bulk's": 1.67, "quanta_with_the_chemical_potential_shifted_by_eV": {"-0.2": 2.74, "-0.1": 1.71, "+0.1": 1.92, "+0.2": 2.49}, "percent_in_the_up_spin": 40, "conductivity_over_the_bulk's_if_all_states_had_one_lifetime": 0.844}}, "density_of_states_at_the_chemical_potential_per_eV_and_atom_of_the_conductor": 0.34, "the_bulk's_density_of_states": 0.141, "work_function_eV": 4.65, "excess_energy_eV_per_atom": 0.495, "excess_energy_per_nominal_surface_J_m2": 2.28, "moments_in_the_atoms'_spheres_muB": {"least": -1.04, "most": 1.18, "sum": 1.2}}, "PBEsol": {"lengths_scaled_by": 1.0007, "ballistic_conductance_along": {"[100]": {"in_quanta_of_2e2_over_h": 3.86, "per_area_of_the_cross_section_per_fOhm_m2": 0.259, "the_bulk's_per_fOhm_m2": 0.0757, "over_the_bulk's": 3.43, "quanta_with_the_chemical_potential_shifted_by_eV": {"-0.2": 3.15, "-0.1": 3.3, "+0.1": 3.49, "+0.2": 2.82}, "percent_in_the_up_spin": 48, "conductivity_over_the_bulk's_if_all_states_had_one_lifetime": 2.28}}, "density_of_states_at_the_chemical_potential_per_eV_and_atom_of_the_conductor": 0.731, "the_bulk's_density_of_states": 0.159, "work_function_eV": 4.71, "excess_energy_eV_per_atom": 0.554, "excess_energy_per_nominal_surface_J_m2": 2.55, "moments_in_the_atoms'_spheres_muB": {"least": -0.45, "most": 0.45, "sum": 1.31}}, "RPBE": {"lengths_scaled_by": 1.0161, "ballistic_conductance_along": {"[100]": {"in_quanta_of_2e2_over_h": 2.63, "per_area_of_the_cross_section_per_fOhm_m2": 0.171, "the_bulk's_per_fOhm_m2": 0.0754, "over_the_bulk's": 2.27, "quanta_with_the_chemical_potential_shifted_by_eV": {"-0.2": 3.18, "-0.1": 3.39, "+0.1": 2.63, "+0.2": 2.83}, "percent_in_the_up_spin": 48, "conductivity_over_the_bulk's_if_all_states_had_one_lifetime": 1.62}}, "density_of_states_at_the_chemical_potential_per_eV_and_atom_of_the_conductor": 0.549, "the_bulk's_density_of_states": 0.172, "work_function_eV": 4.53, "excess_energy_eV_per_atom": 0.436, "excess_energy_per_nominal_surface_J_m2": 1.95, "moments_in_the_atoms'_spheres_muB": {"least": -0.76, "most": 0.81, "sum": 1.43}}, "PBEsol+SOC": {"no_result": "It's magnetic in PBEsol, and we added spin–orbit coupling only where there are no moments."}}, "agreement_on_the_conductance_per_area": {"[100]": {"range_across_methods_as_percent_of_their_mean": 83, "it_is": "above the bulk's in every method"}}, "inside_the_wire": {"about": "In r²SCAN. The shares of the conductance along [100] weigh each state by its projections on the atoms' spheres, which favour d orbitals.", "a_bond_joins_atoms_of_the_ideal_cut_within_A": 2.75, "percent_of_the_bulk's_bonds_lost": 20, "mean_change_in_a_bond's_length_percent": -0.7, "widest_distance_across_between_nuclei_A": 11.3, "percent_of_atoms_that_lost_a_bond": 58, "percent_of_the_conductance_on_those": 63}, "structure_in_r²SCAN": {"repeat_A": [[4.3833, 0.0, 0.0]], "currents'_directions": {"[100]": [1.0, 0.0, 0.0]}, "atoms_A": [["Co", 0.627, 6.88, 9.414], ["Si", 2.868, 6.912, 10.274], ["Si", 1.503, 4.751, 9.479], ["Co", 3.753, 4.703, 10.317], ["Co", 1.553, 5.603, 11.597], ["Si", 3.696, 5.581, 8.075], ["Co", 2.837, 7.788, 8.161], ["Si", 0.686, 7.745, 11.682], ["Si", 3.704, 5.551, 12.465], ["Co", 1.558, 5.601, 7.267], ["Co", 3.763, 9.0, 10.351], ["Si", 1.534, 9.115, 9.463], ["Si", 0.683, 7.744, 7.299], ["Co", 2.815, 7.734, 12.473], ["Co", 2.816, 3.461, 8.17], ["Si", 0.676, 3.37, 11.673], ["Si", 2.889, 2.561, 10.269], ["Co", 0.635, 2.558, 9.413], ["Co", 2.811, 3.451, 12.462], ["Si", 0.66, 3.396, 7.31], ["Co", 0.677, 6.833, 13.762], ["Si", 2.835, 6.858, 5.689], ["Si", 3.727, 10.069, 8.007], ["Co", 1.578, 9.899, 11.61], ["Co", 3.68, 4.668, 5.995], ["Si", 1.544, 4.705, 14.048], ["Si", 3.73, 9.936, 12.472], ["Co", 1.58, 9.892, 7.292], ["Co", 3.714, 8.961, 6.005], ["Si", 2.896, 6.807, 14.627], ["Co", 0.634, 6.804, 5.171], ["Si", 1.463, 9.112, 13.892], ["Si", 1.467, 4.68, 5.129], ["Co", 0.582, 11.142, 9.577], ["Co", 3.74, 4.665, 14.574], ["Si", 2.78, 11.289, 10.153], ["Co", 1.627, 1.302, 11.591], ["Si", 3.748, 1.121, 7.984], ["Co", 0.651, 2.544, 13.766], ["Si", 2.799, 2.515, 5.821], ["Si", 1.537, 8.928, 5.221], ["Co", 3.669, 8.942, 14.513], ["Co", 1.565, 1.314, 7.359], ["Si", 3.775, 1.186, 12.456], ["Si", 1.608, 0.405, 9.497], ["Co", 3.814, 0.447, 10.281], ["Si", 2.848, 2.517, 14.556], ["Co", 0.598, 2.556, 5.228]], "their_moments_muB": [0.22, -0.01, -0.01, -0.24, 0.47, 0.02, 0.64, -0.01, 0.01, -0.38, 0.65, -0.02, -0.01, 0.49, -0.67, 0.01, 0.01, -0.22, -0.42, 0.02, 0.45, 0.01, -0.04, 0.35, -0.41, 0.01, -0.03, 0.76, 0.64, -0.03, -0.8, -0.03, 0.03, 1.19, -0.85, -0.03, 0.16, 0.01, -0.3, 0.02, -0.01, 0.72, -0.92, -0.02, -0.02, 0.89, 0.03, -1.04]}, "notes_on_the_results": {"doubts": ["It has moments in r²SCAN, unlike the bulk in these runs. r²SCAN tends to overestimate a metal's moments, so they may be too large or spurious.", "The methods differ by over half on the largest moment, which is part of their spread."]}, "run_times": ["r²SCAN relaxation of a bulk crystal, in VASP, 2 runs (8 atoms): 38 to 70 s each on 16 vCPUs (AMD EPYC).", "r²SCAN bands of a bulk crystal, in VASP (8 atoms): 986 s on 32 vCPUs (Intel Xeon).", "PBEsol relaxation of a bulk crystal, in VASP, 2 runs (8 atoms): 15 to 37 s each on 16 vCPUs (AMD EPYC).", "PBEsol bands of a bulk crystal, in VASP (8 atoms): 560 s on 32 vCPUs (AMD EPYC).", "RPBE relaxation of a bulk crystal, in VASP, 2 runs (8 atoms): 25 to 71 s each on 16 vCPUs (AMD EPYC).", "RPBE bands of a bulk crystal, in VASP (8 atoms): 476 s on 32 vCPUs (Intel Xeon).", "PBEsol bands with spin–orbit coupling of a bulk crystal, in VASP (8 atoms): 2,521 s on 32 vCPUs (AMD EPYC).", "PBEsol relaxation of a wire, in VASP, 2 runs (48 atoms): 1,876 to 1,912 s each on 32 vCPUs (AMD EPYC).", "r²SCAN relaxation of a wire, in VASP, 2 runs (48 atoms): 2,696 to 3,415 s each on 32 vCPUs (AMD EPYC, Intel Xeon).", "r²SCAN single point of a wire, in VASP, 3 runs (48 atoms): 2,128 to 2,216 s each on 32 vCPUs (AMD EPYC, Intel Xeon).", "r²SCAN relaxation of a wire, in VASP, which ended unfinished (48 atoms): 4,370 s on 32 vCPUs (Intel Xeon).", "r²SCAN bands of a wire, in VASP (48 atoms): 9,808 s on 32 vCPUs (Intel Xeon).", "r²SCAN single point of a bulk crystal, in VASP (8 atoms): 192 s on 16 vCPUs (Intel Xeon).", "PBEsol bands of a wire, in VASP (48 atoms): 5,774 s on 32 vCPUs (AMD EPYC).", "PBEsol single point of a wire, in VASP (48 atoms): 1,258 s on 32 vCPUs (AMD EPYC).", "PBEsol single point of a bulk crystal, in VASP (8 atoms): 64 s on 16 vCPUs (AMD EPYC).", "RPBE bands of a wire, in VASP (48 atoms): 12,493 s on 32 vCPUs (AMD EPYC).", "RPBE single point of a wire, in VASP (48 atoms): 2,175 s on 32 vCPUs (Intel Xeon).", "RPBE single point of a bulk crystal, in VASP (8 atoms): 96 s on 16 vCPUs (AMD EPYC)."]}